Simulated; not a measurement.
{"formula": "TaPt7", "space_group": "C2/m", "property": "relaxed structure and formation energy", "method": {"name": "r²SCAN", "program": "our DFT code", "known_error": "On alloys and other crystals with few anions or none in our tests, it missed measured formation enthalpies by 0.05 eV per atom and volumes by 1.5% on average. Its competing phases and elements may have used any of our builds. Put on one zero, their energies agreed within 0.13 meV per atom in nine of ten, but about one magnetic run in fifty ended in another state."}, "notes": ["A learned potential took the relaxation's first steps, and DFT finished it. No distortion of lower symmetry was looked for, except any that an order of spins or orbitals brings, so the crystal may be unstable against one.", "The values with spin–orbit coupling rest on a further run, with no atom moved. All the others leave it out. In our tests on six compounds, our DFT code and VASP differed by 0.01 eV per atom on average in the coupling's effect on the formation energy.", "The hull is built from a list of measured and predicted phases of these elements, in the same method. Most of those were relaxed by a learned potential and then loosely by DFT, which in a few left the potential's cell as it was.", "In our tests the cohesive energies of 22 transition metals missed by 0.4 eV per atom on average, and a compound carries its elements' errors in proportion.", "The states at the Fermi level are averaged over about 0.1 eV.", "A label such as Pt1 counts that element's sites, in the structure's order.", "The formation energy is relative to bcc Ta and fcc Pt.", "Our list of phases has no other structure of this formula, so none was compared."], "values": {"formation_energy_eV_per_atom": -0.442, "energy_above_hull_meV_per_atom": 36, "cohesive_energy_eV_per_atom": 6.41, "band_gap_eV": 0.0, "states_at_fermi_level_per_eV_per_atom": 0.67, "unenhanced_sommerfeld_coefficient_mJ_per_K2_per_mol_of_atoms": 1.59, "density_g_per_cm3": 20.77, "volume_Å3_per_atom": 15.46, "magnetic_order": "none", "formation_energy_with_spin_orbit_eV_per_atom": -0.42, "band_gap_with_spin_orbit_eV": 0.0, "states_at_fermi_level_with_spin_orbit_per_eV_per_atom": 0.7, "dimensions_of_bonding": 3, "is_polar": false, "nearest_neighbours_Å": {"Ta–Pt": 2.73, "Pt–Pt": 2.75}, "neighbours": {"Ta": "12 Pt at 2.73 to 2.81 Å [cuboctahedron]", "Pt1": "12 Pt (4 at 2.77, 2 at 2.80 and 6 at 2.85 Å) [cuboctahedron]", "Pt2": "9 Pt at 2.75 to 2.80 Å and 3 Ta (2 at 2.79 and 1 at 2.81 Å) [cuboctahedron]", "Pt3": "11 Pt at 2.77 to 2.86 Å and 1 Ta at 2.80 Å [cuboctahedron]", "Pt4": "2 Ta at 2.73 Å and 10 Pt at 2.75 to 2.86 Å [cuboctahedron]"}, "shortest_distances_of_other_pairs_Å": {"Ta–Ta": 3.91}, "lowest_mixture_of_other_formulas": [{"formula": "TaPt8", "space_group": "I4/mmm", "share_of_atoms": 0.9, "formation_energy_eV_per_atom": -0.445, "structure_is_by_analogy": true}, {"formula": "TaPt3", "space_group": "P2_1/m", "share_of_atoms": 0.1, "formation_energy_eV_per_atom": -0.769, "structure_is_from": "the Materials Project"}], "energy_above_that_mixture_meV_per_atom": 36}, "structure": {"cell": {"a": 8.906, "b": 3.914, "c": 7.956, "beta": 116.91}, "sites": [["Ta", "2a", 0, 0, 0], ["Pt", "2c", 0, 0, 0.5], ["Pt", "4i", 0.2498, 0, 0.8756], ["Pt", "4i", 0.2529, 0, 0.3738], ["Pt", "4i", 0.4972, 0, 0.759]], "relaxed_in": "r²SCAN", "before_relaxation": {"source": "a calculated one from the Alexandria database", "space_group": "C2/m", "cell": {"a": 8.96, "b": 3.953, "c": 8.001, "beta": 116.7}, "sites": [["Ta", "2a", 0, 0, 0], ["Pt", "2c", 0, 0, 0.5], ["Pt", "4i", 0.2503, 0, 0.876], ["Pt", "4i", 0.2516, 0, 0.373], ["Pt", "4i", 0.4981, 0, 0.7587]]}}, "notes_on_the_results": {"notes": ["The relaxed crystal is itself among the listed phases, one from Alexandria.", "No lower state came from starting with parallel or opposed spins."]}, "run_times": {"relaxation_and_ground_state": ["The learned potential PET-MAD, first guess at the structure, which DFT may not use (8 atoms): 16 s on 4 vCPUs (AMD EPYC).", "Our DFT code, r²SCAN single point, 11 runs (8 atoms): from 12 s (288 k-points, light settings) to 50 s (288 k-points, spin-polarised, light settings) on 4 vCPUs (Intel Xeon), summing to 4.5 min.", "Our DFT code, r²SCAN single point, 5 runs: from 15 s (8 atoms, 800 k-points) to 31 s (16 atoms, 150 k-points, spin-polarised, light settings) on 16 vCPUs, summing to 99 s.", "Our DFT code, r²SCAN relaxation (8 atoms, 375 k-points, 5 steps): 8 s on 16 vCPUs (AMD EPYC).", "Our DFT code, r²SCAN single point with band energies (8 atoms, 400 k-points, bands at 482 k-points): 7 s on 16 vCPUs (AMD EPYC).", "Our DFT code, r²SCAN single point with density of states (8 atoms, 192 k-points, 1,536-point k-mesh for the density of states): 6 s on 16 vCPUs (AMD EPYC).", "Our DFT code, r²SCAN+SOC single point with density of states (8 atoms, 192 k-points, 1,536-point k-mesh for the density of states): 56 s on 16 vCPUs (Intel Xeon).", "Together these used 66 vCPU-minutes."]}}